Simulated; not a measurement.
{"formula": "Tl2HgUBr6", "space_group": "P1", "property": "band gap", "method": {"name": "HSE06, without phonons or spin–orbit coupling", "program": "dft", "known_error": "We have no test on such magnets, and in our tests on four magnetic dioxides of actinides HSE06 missed the measured gap by 0.3 eV on average."}, "notes": ["The least direct gap is taken within one spin.", "Spin–orbit coupling, which is left out, may narrow this gap.", "In our tests on 202 insulators with thallium, it took 0.15 eV off the gap in the median, and up to 1.0.", "Coordinates of k are in the reciprocal axes of the conventional cell.", "The remaining notes are on the crystal's structure and ground state.", "The ground state's moments on uranium are the spins alone, without the orbital moments that spin–orbit coupling brings. The real moments on uranium, and their order, may be quite different, or they may vanish.", "An order of f orbitals can distort a crystal far more here than it really does.", "r²SCAN+U can choose the wrong magnetic order, or give one to a crystal that really has none."], "caution": "The crystal's structure or ground state is in some doubt; see the notes after the results.", "structure": {"cell": {"a": 7.351, "b": 8.03, "c": 8.698, "alpha": 66.78, "beta": 65.7, "gamma": 68.49}, "sites": [["Tl", "1a", 0, 0, 0], ["Tl", "1a", 0.4204, 0.4198, 0.5898], ["Hg", "1a", 0.1807, 0.1389, 0.5351], ["U", "1a", 0.656, 0.6169, 0.0408], ["Br", "1a", 0.0566, 0.6614, 0.8497], ["Br", "1a", 0.2494, 0.6004, 0.235], ["Br", "1a", 0.5121, 0.9684, 0.831], ["Br", "1a", 0.6292, 0.7846, 0.2803], ["Br", "1a", 0.7005, 0.4232, 0.8174], ["Br", "1a", 0.8025, 0.2726, 0.2654]], "relaxed_in": "r²SCAN+U (U = 1 eV on uranium)", "starting_structure": "a calculated one from the Alexandria database"}, "values": {"band_gap_eV": 2.77, "gap_type": "indirect, but nearly direct", "valence_top_at": "zone-boundary point k = (0.5, 0, 0)", "conduction_bottom_at": "zone-boundary point k = (0.5, 0, 0.5)", "least_direct_gap_eV": 2.8, "least_direct_gap_at": "zone-boundary point k = (0.5, 0, 0)", "band_gap_with_spin_orbit_eV": null, "sizes_of_the_largest_moments_within_atomic_spheres_μB": {"U": 1.94}}, "ground_state": {"method": "r²SCAN+U", "program": "dft", "energy_above_hull_meV_per_atom": 69, "band_gap_eV": 1.67, "band_gap_with_spin_orbit_eV": 1.55, "magnetic_order": "ferromagnetic", "kind_of_order_is_decided_in_this_method": false}, "notes_on_the_results": {"notes": ["Both edges belong to the majority spin.", "HSE06 with spin–orbit coupling isn't set up here for magnets. The change that the coupling makes in r²SCAN+U would leave a gap of 2.65 eV, but what it does to this partly filled shell there needn't hold in HSE06.", "The remaining notes are on the crystal's structure and ground state.", "The crystal's relaxation moved far from the starting structure.", "The crystal's relaxation began in space group R3 with 10 atoms in the primitive cell, and didn't keep that symmetry.", "The magnetic order is undecided, since the lowest states are too close to rank with confidence. The spins lie 7.4 Å or more apart and hardly couple, so they would be paramagnetic at all but the lowest temperatures.", "The gap depends on the order: in r²SCAN+U and on the same k-points, another state, with opposed spins and no net moment, has a gap that is 0.08 eV wider."]}, "run_times": {"this_property": ["HSE06 single point with band energies, 2 runs (10 atoms, 3×3×3 k-mesh, bands at 8 k-points, spin-polarised): 11 to 25 min each on 16 vCPUs.", "PBEsol+U single point, 2 runs (10 atoms, 8 k-points, spin-polarised): 21 s to 3.4 min each on 4 vCPUs (Intel Xeon).", "PBEsol+U search for the lowest filling of the orbitals (10 atoms, 8 k-points, spin-polarised, light settings): 4.3 min on 4 vCPUs (Intel Xeon).", "Together these used 10 vCPU-hours."]}}